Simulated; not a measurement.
{"formula": "CaSnSeS", "space_group": "Pmm2", "property": "Mössbauer parameters", "of": {"nucleus": "119Sn"}, "method": {"name": "r²SCAN+rVV10", "program": "dft", "known_error": "In our tests its isomer shifts missed 27 measured ones by 0.12 mm/s on average, and its splittings were typically a quarter off, and too large for tin(II)."}, "notes": ["The parameters are for atoms at rest. Velocities are for the γ ray of 23.87 keV. The splitting has the sign of eQVzz, for the excited level's tabulated quadrupole moment Q of −132 mb (Stone, IAEA, INDC(NDS)-0833, 2021).", "The isomer shift is against CaSnO₃ or SnO₂, from the density at the nucleus by a straight line that is fitted to the measured shifts of 27 sites. How well it ranks similar crystals hasn't been tested.", "Spin–orbit coupling is left out, which can move the gradients at and beside Sn. In our tests it moved some heavy elements' by next to nothing, and Bi's in Bi₂Se₃ by over half.", "The remaining notes are on the crystal's structure and ground state.", "With spin–orbit coupling a gap in r²SCAN+rVV10 is usually too narrow, so it needn't be nearer the real one than the gap without."], "caution": "The crystal's structure or ground state is in some doubt; see the notes after the results.", "values": {"sites": {"Sn": {"isomer_shift_mm_per_s": 3.69, "quadrupole_splitting_mm_per_s": -0.13, "Vzz_1e21_V_per_m2": 1.48, "asymmetry": 0.4, "Vzz_axis": "along a"}}}, "structure": {"cell": {"a": 4.124, "b": 5.866, "c": 4.182}, "sites": [["Ca", "1a", 0, 0, 0], ["Sn", "1d", 0.5, 0.5, 0.4677], ["Se", "1c", 0.5, 0, 0.497], ["S", "1b", 0, 0.5, 0.033]], "relaxed_in": "r²SCAN+rVV10", "starting_structure": "a calculated one from the Alexandria database"}, "ground_state": {"method": "r²SCAN+rVV10", "program": "dft", "energy_above_hull_meV_per_atom": 82, "magnetic_order": "none"}, "notes_on_the_results": {"notes": ["By Löwdin's projections, Sn's valence shell holds 1.86 s and 1.74 p electrons, of which the p orbital along the axis of Vzz holds 0.56 electrons, and the two across it 0.59 each on average. These counts move charge from anions to cations, so they compare only between sites with like neighbours, and to about 0.03 electron. In our tests an imbalance of under 0.2 electron followed the gradient poorly. In a few test crystals an s electron was worth about +3.6 mm/s of shift, and a p electron −0.4.", "The remaining notes are on the crystal's structure and ground state.", "In r²SCAN+rVV10, a gap as narrow as this crystal's is often half the real one, or less."]}, "run_times": {"this_property": ["r²SCAN+rVV10 single point with electric field gradients (4 atoms, 392 k-points): 12 s on 4 vCPUs (AMD EPYC).", "r²SCAN+rVV10 single point (4 atoms, 392 k-points): 16 s on 4 vCPUs (AMD EPYC).", "Together these used 1.9 vCPU-minutes."]}}